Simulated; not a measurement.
{"formula": "Ba4Sc3O10", "space_group": "I4/mmm", "property": "shifts of the vibrations at Γ with pressure", "method": {"name": "harmonic modes at Γ, from force constants by displacements in r²SCAN, in cells with 2% less and more volume, with the shape and atoms relaxed, in the same magnetic order", "program": "The DFT code, with our own scripts for the modes and their slopes", "known_error": "In our only test on a metal, Sb, the slope was nearly twice the measured one, while in 14 insulators without moments, half of 62 measured slopes, all under 10 cm⁻¹ per GPa, were met within 0.4."}, "notes": ["A Grüneisen parameter is −d ln ν/d ln V, and a slope is that times the frequency over the bulk modulus, both at zero pressure and 0 K.", "In our tests, two codes' Grüneisen parameters differed by up to 0.15 for lines above 170 cm⁻¹, and mostly by up to 0.4 for those from 90 to 150, and none under 90 was compared. For a line near 90 cm⁻¹ that pressure softens fast, they were −5.9 and −4.4.", "In our tests on 20 non-magnetic metals in r²SCAN, 1.5 times the k-points along each axis changed the highest line's Grüneisen parameter by 3% or less in 18, and by 10 and 14% in the other two.", "The k-points can move a metal's low modes far: in our tests a denser mesh raised one by half in one metal, and made a large imaginary one real in another.", "Wavevectors q are in the reciprocal axes of the conventional cell.", "The remaining notes are on the crystal's structure and ground state.", "r²SCAN can give a metal moments that are too large, or that the real one lacks, and can choose the wrong order."], "caution": "Some of these results are doubtful; see the notes after them.", "structure": {"cell": {"a": 4.181, "c": 29.993}, "sites": [["Ba", "4e", 0, 0, 0.2984], ["Ba", "4e", 0, 0, 0.4311], ["Sc", "2a", 0, 0, 0], ["Sc", "4e", 0, 0, 0.1392], ["O", "4c", 0, 0.5, 0], ["O", "4e", 0, 0, 0.0698], ["O", "4e", 0, 0, 0.2098], ["O", "8g", 0, 0.5, 0.1392]], "relaxed_in": "r²SCAN", "starting_structure": "a calculated one from the Alexandria database"}, "values": {"highest_mode_slope_cm-1_per_GPa": 8.0, "highest_mode_gruneisen_parameter": 1.72, "least_gruneisen_parameter_of_modes_from_50_cm-1": 0.11, "modes": [{"frequency_cm-1": 51, "symmetry": "Eg", "allowed_in": "Raman", "gruneisen_parameter": 0.4, "slope_cm-1_per_GPa": 0.2, "kinetic_energy_and_motion": "Ba 73%"}, {"frequency_cm-1": 60, "symmetry": "Eu", "allowed_in": "infrared", "gruneisen_parameter": 1.6, "slope_cm-1_per_GPa": 0.9, "kinetic_energy_and_motion": "Ba 83%"}, {"frequency_cm-1": 80, "symmetry": "Eg", "allowed_in": "Raman", "gruneisen_parameter": 2.9, "slope_cm-1_per_GPa": 2.1, "kinetic_energy_and_motion": "Ba 99%"}, {"frequency_cm-1": 85, "symmetry": "A1g", "allowed_in": "Raman", "gruneisen_parameter": 2.8, "slope_cm-1_per_GPa": 2.1, "kinetic_energy_and_motion": "Ba 96%"}, {"frequency_cm-1": 89, "symmetry": "A2u", "allowed_in": "infrared", "gruneisen_parameter": 2.4, "slope_cm-1_per_GPa": 1.9, "kinetic_energy_and_motion": "Ba 97%"}, {"frequency_cm-1": 117, "symmetry": "A1g", "allowed_in": "Raman", "gruneisen_parameter": 2.9, "slope_cm-1_per_GPa": 3.0, "kinetic_energy_and_motion": "Ba 95%"}, {"frequency_cm-1": 127, "symmetry": "Eu", "allowed_in": "infrared", "gruneisen_parameter": 2.6, "slope_cm-1_per_GPa": 3.0, "kinetic_energy_and_motion": "O 51%, Ba 25%, Sc 24%"}, {"frequency_cm-1": 127, "symmetry": "Eg", "allowed_in": "Raman", "gruneisen_parameter": 2.8, "slope_cm-1_per_GPa": 3.2, "kinetic_energy_and_motion": "O 65%, Ba 20%"}, {"frequency_cm-1": 133, "symmetry": "B2u", "allowed_in": "neither Raman nor infrared", "gruneisen_parameter": 2.7, "slope_cm-1_per_GPa": 3.2, "kinetic_energy_and_motion": "O 100%"}, {"frequency_cm-1": 133, "symmetry": "Eu", "allowed_in": "infrared", "gruneisen_parameter": 2.6, "slope_cm-1_per_GPa": 3.1, "kinetic_energy_and_motion": "O 66%, Ba 22%"}, {"frequency_cm-1": 145, "symmetry": "A2u", "allowed_in": "infrared", "gruneisen_parameter": 2.8, "slope_cm-1_per_GPa": 3.7, "kinetic_energy_and_motion": "O 43%, Ba 34%, Sc 23%"}, {"frequency_cm-1": 166, "symmetry": "Eu", "allowed_in": "infrared", "gruneisen_parameter": 0.9, "slope_cm-1_per_GPa": 1.3, "kinetic_energy_and_motion": "O 75%, Sc 22%"}, {"frequency_cm-1": 180, "symmetry": "Eg", "allowed_in": "Raman", "gruneisen_parameter": 0.74, "slope_cm-1_per_GPa": 1.2, "kinetic_energy_and_motion": "O 84%"}, {"frequency_cm-1": 196, "symmetry": "A1g", "allowed_in": "Raman", "gruneisen_parameter": 1.88, "slope_cm-1_per_GPa": 3.3, "kinetic_energy_and_motion": "O 51%, Sc 41%"}, {"frequency_cm-1": 198, "symmetry": "B1g", "allowed_in": "Raman", "gruneisen_parameter": 1.55, "slope_cm-1_per_GPa": 2.8, "kinetic_energy_and_motion": "O 100%"}, {"frequency_cm-1": 211, "symmetry": "B2u", "allowed_in": "neither Raman nor infrared", "gruneisen_parameter": 0.51, "slope_cm-1_per_GPa": 1.0, "kinetic_energy_and_motion": "O 100%"}, {"frequency_cm-1": 215, "symmetry": "Eu", "allowed_in": "infrared", "gruneisen_parameter": 0.57, "slope_cm-1_per_GPa": 1.1, "kinetic_energy_and_motion": "O 98%"}, {"frequency_cm-1": 219, "symmetry": "Eg", "allowed_in": "Raman", "gruneisen_parameter": 0.53, "slope_cm-1_per_GPa": 1.0, "kinetic_energy_and_motion": "O 95%"}, {"frequency_cm-1": 227, "symmetry": "A2u", "allowed_in": "infrared", "gruneisen_parameter": 1.82, "slope_cm-1_per_GPa": 3.7, "kinetic_energy_and_motion": "O 59%, Sc 38%"}, {"frequency_cm-1": 256, "symmetry": "A2u", "allowed_in": "infrared", "gruneisen_parameter": 0.11, "slope_cm-1_per_GPa": 0.3, "kinetic_energy_and_motion": "Sc 58%, O 42%"}, {"frequency_cm-1": 262, "symmetry": "A1g", "allowed_in": "Raman", "gruneisen_parameter": 0.11, "slope_cm-1_per_GPa": 0.3, "kinetic_energy_and_motion": "O 51%, Sc 48%"}, {"frequency_cm-1": 274, "symmetry": "Eu", "allowed_in": "infrared", "gruneisen_parameter": 0.17, "slope_cm-1_per_GPa": 0.4, "kinetic_energy_and_motion": "O 56%, Sc 44%"}, {"frequency_cm-1": 279, "symmetry": "A2u", "allowed_in": "infrared", "gruneisen_parameter": 0.15, "slope_cm-1_per_GPa": 0.4, "kinetic_energy_and_motion": "Sc 53%, O 46%"}, {"frequency_cm-1": 283, "symmetry": "Eg", "allowed_in": "Raman", "gruneisen_parameter": 0.21, "slope_cm-1_per_GPa": 0.5, "kinetic_energy_and_motion": "O 54%, Sc 46%"}, {"frequency_cm-1": 287, "symmetry": "Eu", "allowed_in": "infrared", "gruneisen_parameter": 0.26, "slope_cm-1_per_GPa": 0.7, "kinetic_energy_and_motion": "O 50%, Sc 49%"}, {"frequency_cm-1": 390, "symmetry": "A2u", "allowed_in": "infrared", "gruneisen_parameter": 2.06, "slope_cm-1_per_GPa": 7.2, "kinetic_energy_and_motion": "O 95%; stretches Sc–O"}, {"frequency_cm-1": 412, "symmetry": "A1g", "allowed_in": "Raman", "gruneisen_parameter": 1.89, "slope_cm-1_per_GPa": 7.0, "kinetic_energy_and_motion": "O 96%; stretches Sc–O"}, {"frequency_cm-1": 480, "symmetry": "Eu", "allowed_in": "infrared", "gruneisen_parameter": 2.64, "slope_cm-1_per_GPa": 11.4, "kinetic_energy_and_motion": "O 87%; stretches Sc–O"}, {"frequency_cm-1": 488, "symmetry": "Eg", "allowed_in": "Raman", "gruneisen_parameter": 2.49, "slope_cm-1_per_GPa": 10.9, "kinetic_energy_and_motion": "O 87%; stretches Sc–O"}, {"frequency_cm-1": 493, "symmetry": "Eu", "allowed_in": "infrared", "gruneisen_parameter": 2.47, "slope_cm-1_per_GPa": 10.9, "kinetic_energy_and_motion": "O 89%; stretches Sc–O"}, {"frequency_cm-1": 495, "symmetry": "A2u", "allowed_in": "infrared", "gruneisen_parameter": 1.86, "slope_cm-1_per_GPa": 8.3, "kinetic_energy_and_motion": "O 94%; stretches Sc–O"}, {"frequency_cm-1": 514, "symmetry": "A1g", "allowed_in": "Raman", "gruneisen_parameter": 1.72, "slope_cm-1_per_GPa": 8.0, "kinetic_energy_and_motion": "O 99%; stretches Sc–O"}], "bulk_modulus_GPa": 111, "percent_change_of_axes_for_1_percent_of_volume": {"a": 0.33, "c": 0.34}}, "ground_state": {"method": "r²SCAN", "program": "dft", "energy_above_hull_meV_per_atom": 91, "magnetic_order": "ferromagnetic", "kind_of_order_is_decided_in_this_method": false}, "notes_on_the_results": {"notes": ["If it's really a metal, free electrons largely hide the infrared lines.", "Its harmonic spectrum, by frozen waves, has a mode of 88i cm⁻¹ at q = (1/2, 1/2, 0), so the crystal may distort at 0 K, and all of this is for the undistorted structure. r²SCAN can invent an imaginary mode in a magnetic metal: in our test it gave a stable ferromagnet (hcp Co) a large one, in two programs.", "The remaining notes are on the crystal's structure and ground state.", "The magnetic order is undecided, since the lowest states are too close to rank with confidence.", "The crystal's carriers and moments are those of holes in its anions' p bands. A functional without exact exchange spreads such holes too far, and so can a hybrid on the same symmetric structure. A real crystal would probably trap them, on single anions or in bonds between two, and not be a magnetic metal."]}, "run_times": {"this_property": ["r²SCAN relaxation in a fixed cell, 5 runs (17 atoms, 324 k-points, spin-polarised): from 26 s (2 steps) to 47 s (4 steps) on 16 vCPUs (AMD EPYC), summing to 2.9 min.", "r²SCAN finite-difference Γ-point phonons with their ground state, 3 runs (17 atoms, 324 k-points, spin-polarised): 20 to 38 min each on 16 vCPUs, summing to 83 min.", "Together these used 23 vCPU-hours."]}}